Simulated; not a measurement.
{"formula": "GaAl3P4", "space_group": "P-43m", "property": "doping limits", "method": {"name": "r²SCAN supercells of the charged native defects, at one k-point, corrected for their size, and set against HSE06's band edges, with the energies of some that come near setting a limit from a larger supercell of 96 atoms", "program": "VASP 6.6.1, with our DFT code for the band edges and the permittivity, and pydefect 0.10.1 for the correction", "known_error": "Where two crystals' limits differed by 0.75 eV or more, the one with the lower value had reached the higher measured carrier density in 26 of 26 p-type pairs, mostly against three oxides, and 36 of 47 n-type ones, and in wide gaps the limits can be too hopeful by 0.7 eV or more."}, "notes": ["The limits are from vacancies of Ga, Al and P; interstitial Ga, Al and P; the antisites P on Ga, P on Al, Ga on P, Ga on Al and Al on P. Net charges are in brackets, with any spin. With its electrons paired, each is taken at its usual charges, or, if it has none, at growing charges of both signs, up to one that is too great for it, and beyond 4 only as far as its ions' full charges lead. Unpaired electrons are tried where one of those states has a level for them. A listed state needn't be the defect's stable one anywhere in the gap, and at a high charge may include carriers that the host traps beside it. The supercell has 48 atoms, and its images lie 9.5 Å apart. There, at one mean-value k-point, away from Γ, VASP relaxed 73 defect structures with PBEsol, and then, with r²SCAN, each defect's best at each charge that it held. A relaxation stops, often at its first step in the second functional, once it is predicted to gain under 4 meV more in the first or 8 meV in the second, and that gain is counted. One that runs out of steps may have up to 50 meV left. The size correction (after Kumagai and Oba) uses a static permittivity of 10.0.", "A limit is the Fermi level at which the first of these native defects costs nothing, and says nothing of whether a dopant dissolves or is shallow.", "The remaining notes are on the crystal's structure and ground state.", "The gap in r²SCAN is typically 20 to 30% too narrow, by our tests."], "values": {"host_band_gap_eV": 2.31, "p_type_limit_above_valence_band_eV": -0.13, "n_type_limit_below_conduction_band_eV": -0.66, "growth_for_these_limits": "the best for each doping"}, "structure": {"cell": {"a": 5.474}, "sites": [["Ga", "1a", 0, 0, 0], ["Al", "3c", 0, 0.5, 0.5], ["P", "4e", 0.2502, 0.2502, 0.2502]], "relaxed_in": "r²SCAN", "starting_structure": "an ordered model of a disordered alloy, made by putting other elements into a structure from the Materials Project or the Crystallography Open Database and relaxing it with the learned potential PET-OMat"}, "ground_state": {"method": "r²SCAN", "program": "our DFT code", "energy_above_hull_meV_per_atom": 3, "magnetic_order": "none"}, "notes_on_the_results": {"notes": ["Aligned by the mean electrostatic potential, HSE06's valence-band top lies 0.30 eV below r²SCAN's, and its conduction-band bottom 0.07 eV above r²SCAN's, whose gap is 1.94 eV with the supercell's settings. The chemical potentials are bounded by the crystal's competing phases, calculated in our DFT code with r²SCAN at 0 K. Any lower form of its own formula is ignored. These energies put the crystal 3 meV per atom above its competing phases of other formulas, which is within the functional's error, so it is taken as level with them, which narrows the chemical potentials' range or fixes them.", "With r²SCAN, VASP also relaxed the defects that come within 0.2 eV of setting a limit in a larger supercell, of 96 atoms whose images lie 13.4 Å apart, and corrected them likewise. That changed their energies by +0.05 eV for P on Al (2+), −0.03 eV for interstitial Al (3+), +0.03 eV for P on Ga (2+), −0.05 eV for interstitial Ga (3+), −0.04 eV for the Ga vacancy (3−), +0.03 eV for Ga on P (2−) and −0.04 eV for the Al vacancy (3−). The results include those changes, while the structures and the other defects' energies are the first cell's. The first cell alone gave a p-type limit of −0.14 eV and an n-type limit of −0.67 eV. In our tests, doubling the cell once more moved such defects' pinning levels by 0.03 eV on average, either way, and by 0.16 at most.", "p-type limit: −0.13 eV, counted from the valence-band top into the gap, and so inside the band. Only with the Fermi level there would interstitial Al (3+) and P on Al (2+) cost nothing. By HSE06's edges that is too near the edge to tell whether p-type doping is hindered. This is with chemical potentials, counted from the elements at 0 K, of −0.54 eV for Ga, −0.98 eV for Al and −0.51 eV for P, in equilibrium with solid AlP from the Materials Project and solid GaP from the Materials Project.", "In that growth, with the Fermi level at the valence-band top, the formation energies, in the order in which the donors would pin it, are 0.40 eV for interstitial Al (3+), 0.27 eV for P on Al (2+), 0.35 eV for P on Ga (2+), 0.93 eV for interstitial Ga (3+), 1.70 eV for the P vacancy (3+), 1.54 eV for interstitial Al (2+, spin 1/2), 1.57 eV for interstitial Ga (2+, spin 1/2), 3.66 eV for interstitial P (4+, spin 1/2), 2.76 eV for interstitial P (3+), 2.13 eV for the P vacancy (2+, spin 1/2), 2.97 eV for interstitial P (2+, spin 1/2), 1.51 eV for P on Ga (+, spin 1/2), 1.53 eV for P on Al (+, spin 1/2), 2.31 eV for interstitial Ga (+), 2.53 eV for the P vacancy (+) and 2.96 eV for interstitial P (+). Where a defect costs more at a greater charge, by these energies it never takes that charge with the Fermi level in the gap. Interstitial Al (3+) has 4 P at 2.35 Å.", "n-type limit: −0.66 eV, counted from the conduction-band bottom into the gap, and so inside the band. Only with the Fermi level there would the Ga vacancy (3−) and Ga on P (2−) cost nothing. This is with chemical potentials, counted from the elements at 0 K, of −0.01 eV for Ga, −0.45 eV for Al and −1.04 eV for P, in equilibrium with solid AlP from the Materials Project and solid GaP from the Materials Project.", "In that growth, with the Fermi level at the conduction-band bottom, the formation energies, in the order in which the acceptors would pin it, are 1.98 eV for the Ga vacancy (3−), 1.32 eV for Ga on P (2−), 2.08 eV for the Al vacancy (3−), 3.56 eV for the P vacancy (3−), 2.66 eV for the Ga vacancy (2−, spin 1/2), 2.68 eV for Al on P (2−), 2.76 eV for the Al vacancy (2−, spin 1/2), 3.09 eV for the P vacancy (2−, spin 1/2), 1.71 eV for Ga on P (−, spin 1/2), 5.83 eV for interstitial P (3−), 2.80 eV for the P vacancy (−), 5.66 eV for interstitial P (2−, spin 1/2), 2.98 eV for Al on P (−, spin 1/2) and 3.64 eV for interstitial P (−). Where a defect costs more at a greater charge, by these energies it never takes that charge with the Fermi level in the gap. Around the Ga vacancy (3−), its 4 nearest P (at first 2.37 Å away) move about 0.1 Å inwards.", "Ga on Al (2−) and Ga on Al (−) are left out, since each doesn't hold that charge here, and gives electrons to the conduction band or to distant atoms. Whether a defect holds a charge was tested only in PBEsol or r²SCAN, so a state that is left out might be held with the Fermi level between r²SCAN's band edge and HSE06's. The n-type limit lies beyond r²SCAN's own band edge, so such a state could pin the Fermi level sooner. A hole or an electron in a wide orbital that is made of a band's own states is taken to move with that band's edge from r²SCAN to HSE06. The formation energies above include that change, which is 0.30 eV for interstitial P (4+, spin 1/2)."]}, "run_times": {"this_property": ["Our DFT code, r²SCAN single point (8 atoms, 54 k-points): 3 s on 4 vCPUs (AMD EPYC 9R45).", "Our DFT code, HSE06 single point with band energies (8 atoms, 54 k-points, bands at 1 k-point): 11 s on 16 vCPUs (AMD EPYC).", "Our DFT code, r²SCAN single point with band energies (8 atoms, 108 k-points, bands at 4 k-points): 4 s on 4 vCPUs (AMD EPYC).", "Our DFT code, r²SCAN DFPT Γ-point phonons, permittivity and Born charges with their ground state (8 atoms, 5×5×5 k-mesh, 5×5×5 k-mesh for the density and further k-points of its own for the field's response): 39 s on 4 vCPUs (Intel Xeon 6975P-C).", "pydefect, finite-size charge corrections, 110 runs: 1 to 3 s each on 4 vCPUs, summing to 3.8 min.", "Its runs, timed or not, include those on the perfect crystal, and any on an element, but not those behind its hull of competing phases."]}}